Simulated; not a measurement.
{"formula": "Ra2CeIrO6", "space_group": "Fm-3m", "property": "optical response and colour of a metal", "method": {"name": "r²SCAN", "program": "dft", "known_error": "In our tests on 21 metals, its reflectance near 633 nm missed the measured one by 4 percentage points in the median, but by 19 to 28 in copper, TiN and AuAl₂, and in an earlier test by 38 in VN."}, "notes": ["The spectrum is that of independent particles, without local fields or spin–orbit coupling. The free electrons' damping isn't calculated, but taken as 0.1 eV. The transitions between bands are smeared by 0.1 eV, and their lifetimes, which would smooth peaks and dips, are left out.", "A reflectance is a flat surface's at normal incidence, and the colour is that of its mirror reflection in daylight. They and ε are means over polarisations. The film is free-standing and has that mean ε, and the sunlight is AM1.5G. The sphere is far smaller than the wavelength, and a value for a range is a mean over photon energy. The dip is the lowest clear local minimum from 390 to 750 nm, and its place is only rough.", "These are the figures of the magnetic order that is given, and can change much with that order. The plasma energy and colour can be far off if the moments are false. Correlation, which makes the electrons of a narrow f band heavier, is left out, so the real plasma energies are probably lower. r²SCAN misplaces the f levels of Ce, so the transitions from or to them are unreliable.", "The lowest plasmon is taken as the first energy at which ε₁ rises through zero with an ε₂ under 2, or under 5 if that zero is sharp. The strongest peak of energy loss can lie far higher.", "The remaining notes are on the crystal's structure and ground state.", "Nearly all the compounds of Ra from which the hull is built are copies of like elements' compounds, so a missing competing phase is likelier than usual.", "r²SCAN leaves the 4f electron of trivalent Ce at the Fermi level, which can make an insulator a metal. A partly filled 4f shell has several states in r²SCAN, and a calculation can end in one that is up to 0.1 eV per atom above the lowest.", "Without a U, r²SCAN can turn an insulating oxide or halide with moments into a metal.", "The magnetic orders were compared without spin–orbit coupling, which is strong on Ir, and can change which is lowest.", "r²SCAN can give a metal moments that are too large, or that the real one lacks, and can choose the wrong order."], "caution": "The crystal's structure or ground state is in some doubt; see the notes after the results.", "values": {"unscreened_plasma_energy_of_free_electrons_eV": 1.83, "lowest_plasmon_eV": 0.71, "interband_onset_eV": null, "width_of_clear_window_above_plasmon_eV": 0.46, "reflectance_percent": {"450 nm": 12, "550 nm": 14, "633 nm": 16, "650 nm": 18}, "permittivity_at_633_nm": {"ε1": 3.1, "ε2": 3.1}, "dip_in_reflectance": {"wavelength_nm": 450, "reflectance_percent": 12}, "interband_ε2": {"0.5 eV": 0.28, "0.75 eV": 0.04, "1 eV": 0.06, "1.25 eV": 2.0, "1.5 eV": 5.2, "2 eV": 2.7, "3 eV": 0.74, "5 eV": 2.1}, "colour_CIELAB": {"L*": 45, "a*": 2, "b*": 3, "C*": 4}, "sunlight_absorbed_by_an_opaque_piece_percent": 80, "daylight_through_a_10_nm_film_percent": 78, "absorption_of_a_small_sphere_in_water_um2_per_um3": {"400 to 700 nm": 8.1, "700 to 1350 nm": 4.6}, "mean_interband_ε2_from_800_to_2500_nm": 1.3}, "structure": {"cell": {"a": 8.514}, "sites": [["Ra", "8c", 0.25, 0.25, 0.25], ["Ce", "4a", 0, 0, 0], ["Ir", "4b", 0.5, 0.5, 0.5], ["O", "24e", 0.2635, 0, 0]], "relaxed_in": "r²SCAN", "starting_structure": "a guess, made by putting other elements into another crystal's structure, with its cell estimated from like compounds, by learned potentials and a fit to DFT's volumes"}, "ground_state": {"method": "r²SCAN", "program": "dft", "energy_above_hull_meV_per_atom": 0, "magnetic_order": "ferromagnetic"}, "notes_on_the_results": {"notes": ["With the transitions between bands, the lowest plasmon lies at 0.71 eV, where the mean ε₁ rises through zero and ε₂, with the free electrons' part, is 0.96.", "Up to 8 eV, the mean ε₂ of the transitions between bands has local peaks of 5.5 at 1.6 eV, 2.9 at 3.6 eV, 5.9 at 5.7 eV and 6.1 at 7.6 eV. It is already over 1 at 0.3 eV, the lowest energy that is looked at, so no onset is given. But it falls under 1 higher up. Counting only energies below 5 eV, it stays there longest from 0.36 eV, and that stretch ends at 1.17 eV. It stays under 1 from the plasmon up to 1.17 eV, which is a clear window of 0.46 eV.", "Between 0.5 and 5 eV, a small sphere of it in water absorbs with its most prominent peak at 0.60 eV, where its cross-section for each volume is 37 μm² per μm³ and ε is −3.1 + 1.6i. The sphere's plasmon needs ε₁ near −3.5 and a small ε₂.", "The remaining notes are on the crystal's structure and ground state.", "The Ir ions lie on a symmetry axis and, by a rough count from the net moment, may have their d level partly filled. Uniform strains that split it led to no clearly lower state, but no run started from a Jahn–Teller distortion that alternates from ion to ion. So r²SCAN could have missed a gap that needs such a distortion, or an order of the orbitals or charges.", "Spin–orbit coupling takes the ground state's largest spin moment from 0.48 to 0.23 μB."]}, "run_times": {"this_property": ["r²SCAN single point with independent-particle optics (10 atoms, 8×8×8 k-mesh, 74 empty bands, k·p interpolation between the k-points, spin-polarised): 46 min on 4 vCPUs (Intel Xeon)."]}}